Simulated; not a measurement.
{"step": "MoO2Br2* + H* → MoO2Br* + HBr*", "face": "Mo(321)", "about": "Part of a network of reactions for the thermal atomic layer deposition of Mo on itself. The slab was cut from the crystal at rev-vdW-DF2's lattice (a = 3.149 Å), and is 8.2 Å thick, with its lowest 45% of atoms held. It has narrow (110) terraces, between close-packed steps. In rev-vdW-DF2's tests of this slab with Cl, CO and an adatom, a finer k-mesh than the energies' moved an energy of adsorption by up to 0.02 eV (0.9%), a wider cell (where the site was the same) by 0.010 eV (0.5%), and more held layers by 0.007 eV (0.4%), where the percentages are of those energies' mean size.", "method": "Plane-wave PAW DFT in our DFT code. rev-vdW-DF2 made the structures and vibrations, from starts that learned potentials proposed, and r²SCAN+rVV10, optB88-vdW and RPBE are single points on those structures. optB88-vdW is close kin to rev-vdW-DF2, so their agreement shows little, and RPBE has no dispersion, so it binds large fragments too weakly. A star marks what is adsorbed. Each fragment is alone in its cell on a clean face, where a film that grows is crowded and rough. Energies are electronic, with no zero-point energy unless they say so. The slab is Mo66, with its lowest 30 atoms held, in a cell of 1.11 nm² by 25 Å, with a dipole correction. Its k-mesh is 2×2 shifted for structures and 3×3 for energies, which are extrapolated from a Gaussian smearing of 0.2 eV. Each energy had a search for lower electronic states. rev-vdW-DF2's also tested for a magnet, and the other methods have spin only where it found one. Reactants and products are each at their lowest found, and apart, from runs that aren't among those timed here. For a metal complex that any cycle doses, a whole silane, H2, O2, O3 and N2O, that is only among the forms in which it lands from the gas.", "search": "The learned potential PET-MAD began 36 scans and 80 guesses with the bonds half made, and refined the lowest.", "known_errors": ["Against 9 binding energies of H, O and small molecules on Ru, Rh and Ir, derived from measurements, the mean absolute error was 0.33 eV (29% of the mean size) in rev-vdW-DF2, 0.49 (43%) in r²SCAN+rVV10, 0.33 (29%) in optB88-vdW and 0.29 (25%) in RPBE. In rev-vdW-DF2, all of them were too strong. RPBE's error is mostly that of NH₃ and two alkanes, which it binds too weakly or not at all. In rev-vdW-DF2, 7 differences between them of over 0.2 eV (0.61 on average) were 25% off, and 100% had the right sign. So rev-vdW-DF2 missed our pass mark (0.2 eV and 25%, with differences under 50% off and 85% right in sign). Trends between faces are barely tested. No measured case had a halogen, a precursor or a large ligand, or was on Mo or a compound.", "In all 26 whole reactions that were checked against tabulated enthalpies (of metal halides, carbonyls and RuO₄), all four methods put the way from the gaseous precursor to the film too far uphill, by a mean 1.6 to 1.9 eV a molecule (47% to 57% of the mean size). Their spread doesn't show this error, and how it's shared among the steps is unknown.", "A random 162 steps were searched again on PET-MAD alone, about three times as hard and from another seed. In rev-vdW-DF2 its top was over 0.1 eV lower (about 14% of a typical barrier) in 24, and that much higher in 11. Only 10 of the lower ones were converged saddles that lead to the products, and those were at most 0.5 eV lower.", "As a test of the program alone, VASP made r²SCAN+rVV10 single points on the same structures for 1099 steps of smaller fragments without spin. Its barriers differed from our DFT code's by a mean 0.004 eV (0.6% of their mean size), and by at most 0.03."], "outcome": "Its barrier is unknown, which doesn't show that the step is slow. The search with the potential found no path from these reactants to these products.", "reaction_energy_eV": {"rev-vdW-DF2": 2.12, "r²SCAN+rVV10": 2.4, "optB88-vdW": 2.15, "RPBE": 2.09, "range": "0.31 eV, 14% of their mean size (0.28 eV without RPBE)", "signs": "agree"}, "run_times": ["a search for a fragment's poses with the learned potential PET-MAD (71 atoms): 907 s on 16 vCPUs (Intel Xeon).", "a search for a step's saddles with the learned potential PET-MAD (72 atoms): 1,860 s on 16 vCPUs (Intel Xeon)."]}